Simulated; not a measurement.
{"formula": "LiPuBr5", "space_group": "C2/c", "property": "relaxed structure and formation energy", "method": {"name": "r²SCAN+rVV10", "program": "dft", "known_error": "On compounds of Pa to Cm in our tests, with or without rVV10, it missed over 50 measured formation enthalpies by 0.07 to 0.08 eV per atom and 147 volumes by 2.2% on average."}, "notes": ["A learned potential took the relaxation's first steps, and DFT finished it. No distortion of lower symmetry was looked for, except any that an order of spins or orbitals brings, so the crystal may be unstable against one.", "The values with spin–orbit coupling rest on a further run, with no atom moved and the spins started along c. All the others leave it out. With Pa to Cm we haven't tested the coupling's effect on the formation energy against measurement, and it can differ much between functionals and between programs.", "The hull is built from a list of measured and predicted phases of these elements, in the same method. Most of those were relaxed by a learned potential and then loosely by DFT, which in a few left the potential's cell as it was.", "In our tests the cohesive energies of Th to Cm missed by up to 1 eV per atom.", "The density takes Pu's mass number as 244.", "A label such as Br1 counts that element's sites, in the structure's order.", "The formation energy is relative to bcc Li, distorted δ-Pu (not its usual form, antiferromagnetic in r²SCAN+rVV10, unlike the real metal) and solid Br₂.", "Our list of phases has no other structure of this formula, so none was compared.", "A partly filled 5f shell has several states in r²SCAN, and a calculation can end in one that is up to 0.1 eV per atom above the lowest, with another gap and another ranking of the magnetic orders.", "The moments on plutonium are the spins alone, without the orbital moment, which opposes the spin and is usually as large or larger. The real moments on plutonium, and their order, may be quite different, or they may vanish.", "Plutonium has no stable isotope, so this crystal is radioactive.", "With spin–orbit coupling a gap in r²SCAN+rVV10 is usually too narrow, so it needn't be nearer the real one than the gap without.", "r²SCAN+rVV10 can choose the wrong magnetic order, or give one to a crystal that really has none."], "caution": "Some of these results are doubtful; see the notes after them.", "structure": {"cell": {"a": 10.691, "b": 9.275, "c": 10.554, "beta": 116.93}, "sites": [["Li", "4e", 0, 0.1332, 0.25], ["Pu", "4c", 0.25, 0.25, 0], ["Br", "4e", 0, 0.69, 0.25], ["Br", "8f", 0.1077, 0.319, 0.1495], ["Br", "8f", 0.1742, 0.0326, 0.4859]], "relaxed_in": "r²SCAN+rVV10", "before_relaxation": {"source": "a calculated one from the Alexandria database", "space_group": "C2/c", "cell": {"a": 10.81, "b": 10.439, "c": 10.577, "beta": 118.1}, "sites": [["Li", "4e", 0, 0.1226, 0.25], ["Pu", "4c", 0.25, 0.25, 0], ["Br", "4e", 0, 0.679, 0.25], ["Br", "8f", 0.118, 0.2928, 0.1622], ["Br", "8f", 0.1753, 0.0036, 0.472]]}}, "values": {"formation_energy_eV_per_atom": -1.563, "energy_above_hull_meV_per_atom": 71, "cohesive_energy_eV_per_atom": 3.38, "band_gap_eV": 0.83, "gap_is_direct": false, "least_direct_gap_eV": 0.92, "density_g_per_cm3": 4.63, "volume_Å3_per_atom": 33.32, "magnetic_order": "ferromagnetic", "kind_of_order_is_decided_in_this_method": false, "net_moment_μB_per_formula_unit": 4.0, "formation_energy_with_spin_orbit_eV_per_atom": -1.572, "band_gap_with_spin_orbit_eV": 0.69, "dimensions_of_bonding": 3, "is_polar": false, "nearest_neighbours_Å": {"Li–Br": 2.52, "Pu–Br": 2.72}, "neighbours": {"Li": "4 Br (2 at 2.52 and 2 at 2.56 Å) [LiBr₄, with angles of 95, 96, 113 and 137°]", "Pu": "6 Br (2 at 2.72, 2 at 2.73 and 2 at 2.83 Å) [PuBr₆ octahedron]", "Br1": "2 Pu at 2.83 Å (157° apart)", "Br2": "1 Li at 2.56 Å and 1 Pu at 2.72 Å", "Br3": "1 Li at 2.52 Å and 1 Pu at 2.73 Å"}, "lowest_mixture_of_other_formulas": [{"formula": "Li2PuBr6", "space_group": "C2/m", "share_of_atoms": 0.643, "formation_energy_eV_per_atom": -1.662, "structure_is_by_analogy": true}, {"formula": "PuBr4", "space_group": "C2/c", "share_of_atoms": 0.357, "formation_energy_eV_per_atom": -1.583, "structure_is_by_analogy": true}], "energy_above_that_mixture_meV_per_atom": 71}, "notes_on_the_results": {"notes": ["Through its 4 Br, Li shares corners with 4 Pu. Through its 6 Br, Pu shares corners with 4 Li and 2 Pu (Pu–Br–Pu 157°).", "The magnetic order is undecided, since the lowest states are too close to rank with confidence.", "The gap depends on the order: in r²SCAN+rVV10 and on the same k-points, another state, with opposed spins and no net moment, has a gap that is 0.13 eV wider.", "The band gap is indirect, from Γ to the zone-boundary point k = (1, 0, 0). Both edges of the gap belong to the majority spin. The least direct gap within one spin lies at Γ. r²SCAN puts the filled 5f levels of plutonium too high and the empty ones too low, so the real gap may be much wider than r²SCAN's, as it was by 1.5 to 2 eV in our tests of three dioxides. Here k is in the reciprocal axes of the conventional cell."]}, "run_times": {"relaxation_and_ground_state": ["The learned potential PET-OMat, first guess at the structure, which DFT may not use (14 atoms): 7 s on 4 vCPUs (AMD EPYC).", "r²SCAN+rVV10 single point, 22 runs (spin-polarised): from 25 s (14 atoms, 36 k-points, light settings) to 3.4 min (56 atoms, 12 k-points, light settings) on 16 vCPUs (Intel Xeon), summing to 31 min.", "r²SCAN+rVV10 relaxation, 2 runs (14 atoms, spin-polarised): 1.9 min (45 k-points, 2 steps) and 11 min (36 k-points, 17 steps) on 16 vCPUs (Intel Xeon).", "r²SCAN+rVV10 single point with band energies, 3 runs (14 atoms, spin-polarised): from 75 s (36 k-points, bands at 16 k-points) to 2.1 min (96 k-points, bands at 90 k-points) on 16 vCPUs (Intel Xeon), summing to 4.7 min.", "r²SCAN+rVV10+SOC single point with band energies, 2 runs (14 atoms, 36 k-points): 17 min (bands at 16 k-points) and 26 min (with a search for the band edges over many further k-points) on 16 vCPUs (Intel Xeon).", "Together these used 25 vCPU-hours."]}}